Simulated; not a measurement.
{"formula": "NdOBr", "space_group": "P4/nmm", "property": "Seebeck coefficient against doping and temperature", "of": {"carriers": "electrons"}, "method": {"name": "Boltzmann equation at a constant relaxation time, on r²SCAN's bands with spin–orbit coupling", "program": "VASP 6.6.1 and BoltzTraP2 26.3.1", "known_error": "In our only tests with gaps over 1 eV in r²SCAN, on three oxides and TiCoSb, whose gaps reach 2.2 eV, it fell short of all 14 measured coefficients, typically by a third. Our checks add no k-points between the lines that a note describes, so a value can occasionally be off by several times what they show, above all where many bands cross near an edge, as in a supercell."}, "notes": ["The bands are VASP's, with its own PAW files, since our DFT code can't give spin–orbit coupling with the PAW files that we made to hold 4f in the core. So their gap without the coupling can differ from the ground state's.", "Each mass is that of one parabolic band with as many electrons and the same conductivity or Seebeck coefficient.", "The values without an axis are for grains of all orientations side by side.", "While one sign of carrier conducts, the coefficient depends on how the relaxation time changes with energy, and not on its length. The second set of values has scattering in proportion to the density of states, which in doped crystals missed measurements by more, nearly always falling short, and sometimes had the wrong sign.", "Doping only moves the Fermi level in the static crystal's bands, which is crude at 10²¹ per cm³. Phonon drag and polarons are left out, and whether the crystal can be so doped or so heated isn't calculated.", "The remaining notes are on the crystal's structure and ground state.", "Nd is calculated as trivalent, with its 4f electrons held in the core, so their moment and levels are left out. Its PAW file is pslibrary's, regenerated with an added f projector that was set by agreement with VASP.", "The gap in r²SCAN is usually too narrow, but the 4f levels that are left out, above all Pr's and Tb's, can really lie inside a wide gap, and make the real one narrower still."], "caution": "Some of these results are doubtful; see the notes after them.", "structure": {"origin_choice": 2, "cell": {"a": 4.013, "c": 8.189}, "sites": [["Nd", "2c", 0.25, 0.25, 0.1462], ["O", "2a", 0.75, 0.25, 0], ["Br", "2c", 0.25, 0.25, 0.6584]], "relaxed_in": "r²SCAN", "starting_structure": "a measured one from the Crystallography Open Database"}, "values": {"net_doping_per_cm3": [1e+18, 1e+19, 1e+20, 1e+21], "seebeck_coefficient_microvolt_per_K": {"300 K": [-672, -475, -282, -110], "600 K": [-765, -566, -369, -182], "900 K": [-812, -613, -415, -222]}, "seebeck_coefficient_with_scattering_by_density_of_states_microvolt_per_K": {"300 K": [-542, -347, -180, -77], "600 K": [-686, -488, -296, -129], "900 K": [-750, -552, -356, -171]}, "seebeck_coefficient_by_axis_microvolt_per_K": {"a": {"300 K": [-663, -465, -274, -106], "600 K": [-760, -562, -365, -180], "900 K": [-810, -611, -414, -221]}, "c": {"300 K": [-691, -493, -298, -116], "600 K": [-772, -574, -376, -185], "900 K": [-815, -616, -418, -223]}}, "conductivity_over_relaxation_time_1e18_per_ohm_m_s": {"300 K": [0.023, 0.23, 2.3, 22], "600 K": [0.021, 0.21, 2.1, 21], "900 K": [0.02, 0.2, 2.0, 19]}, "conductivity_over_relaxation_time_by_axis_1e18_per_ohm_m_s": {"a": {"300 K": [0.023, 0.23, 2.2, 20], "600 K": [0.02, 0.2, 2.0, 19], "900 K": [0.018, 0.18, 1.8, 17]}, "c": {"300 K": [0.024, 0.24, 2.4, 26], "600 K": [0.025, 0.25, 2.5, 25], "900 K": [0.023, 0.23, 2.3, 23]}}, "fermi_level_above_the_conduction_band_bottom_eV": {"300 K": [-0.12, -0.06, 0.0, 0.1], "600 K": [-0.31, -0.19, -0.07, 0.07], "900 K": [-0.53, -0.35, -0.17, 0.03]}, "conductivity_mass_in_electron_masses": {"300 K": [1.2, 1.2, 1.2, 1.3], "600 K": [1.3, 1.3, 1.3, 1.4], "900 K": [1.4, 1.4, 1.4, 1.5]}, "seebeck_mass_in_electron_masses": {"300 K": [4.0, 4.0, 4.1, 4.0], "600 K": [4.1, 4.1, 4.1, 4.1], "900 K": [3.9, 3.9, 3.9, 3.9]}, "highest_power_factor_over_relaxation_time_1e10_W_per_m_K2_s": {"300 K": 28, "600 K": 68, "900 K": 94}, "doping_at_that_power_factor_per_cm3": {"300 K": 6e+20, "600 K": 1e+21, "900 K": 1e+21}, "seebeck_coefficient_at_that_power_factor_microvolt_per_K": {"300 K": -146, "600 K": -182, "900 K": -222}, "gap_of_these_bands_eV": 4.84}, "ground_state": {"method": "r²SCAN", "program": "our DFT code", "energy_above_hull_meV_per_atom": 0, "magnetic_order_without_4f_moments": "none"}, "notes_on_the_results": {"notes": ["The bands have a gap of 4.84 eV, against a gap of 4.96 eV without spin–orbit coupling. The 4f electrons of Nd are held in the core. That leaves out their moments, which would scatter the carriers, and their levels, which may lie in the gap and trap them.", "Within 0.3 eV of their bottom, the conduction bands have minima at Γ (one valley), at a point near k = (0.34, 0.34, 0) (4 valleys, 0.03 eV higher), at Γ (one valley, 0.16 eV higher) and at a point near k = (0.35, 0.34, 0) (4 valleys, 0.16 eV higher). Here k is in the reciprocal axes of the conventional cell. Valleys with a barrier of under 15 meV between them count as one. Where two bands cross, the interpolation can make the crossing look like a valley.", "The sums count the calculated bands' states within 1.2 eV of the band edges, with BoltzTraP2's limit on the Fermi function's argument (fd._FD_XMAX) set to 60. For the second set, our script finds the mean squared velocity at each energy in bins of 0.005 meV, on up to eight randomly shifted k-meshes.", "BoltzTraP2 interpolated the bands from 476 k-points that symmetry leaves distinct, and misses further points near the edges by about 1 meV. The crystal's lattice planes lie up to 8.2 Å apart, so each k-point near a band edge was put on a line of 12 across the zone, at right angles to those planes. As a check, the sums were repeated with lines of half as many, and with a Fourier series that is smoother from one line to the next, each time with other random shifts. That changes the given tables of Seebeck coefficients and conductivities by 1% or less, with a coefficient's size taken as at least 86 μV/K and at most 500.", "The highest power factor is sought among the dopings of 10¹⁷ to 10²¹ per cm³ that give the coefficient the carriers' own sign, and leave the Fermi level within 0.5 eV of the gap. At 600 and 900 K it is still rising at one of those limits.", "The remaining notes are on the crystal's structure and ground state.", "Its volume ends 7% larger and its cell's c ends 7% longer than in the measured structure from which it began, which is beyond the usual error."]}, "run_times": {"this_property": ["VASP, r²SCAN single point, 2 runs (6 atoms): 37 s (75 k-points, light settings) and 61 s (144 k-points) on 4 vCPUs (Intel Xeon).", "VASP, r²SCAN single point with band energies (6 atoms, 64 k-points, bands at 77 k-points): 1.8 min on 4 vCPUs (Intel Xeon).", "VASP, r²SCAN+SOC single point with band energies, 5 runs (6 atoms, 64 k-points): from 9.3 min (bands at 40 k-points) to 30 min (bands at 131 k-points) on 4 vCPUs, summing to 1.7 h.", "BoltzTraP2, band interpolation and Boltzmann transport, 3 runs (6 atoms, 10 bands): from 15 s to 16 s (both of those: 476 irreducible k-points) on 4 vCPUs (AMD EPYC), summing to 46 s.", "BoltzTraP2, band interpolation and search for valleys (6 atoms, 10 bands, 162 irreducible k-points): 2 s on 4 vCPUs (Intel Xeon).", "Together these used 7.3 vCPU-hours."]}}